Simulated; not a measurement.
{"formula": "Cs3K2AgCl6", "space_group": "C2/m", "property": "band gap", "method": {"name": "HSE06, without phonons or spin–orbit coupling, but for the values that name the coupling", "program": "dft"}, "caution": "The crystal's structure or ground state is in some doubt; see the notes after the results.", "values": {"band_gap_eV": 4.77, "gap_type": "direct", "valence_top_at": "Γ", "conduction_bottom_at": "Γ", "least_direct_gap_eV": 4.77, "band_gap_with_spin_orbit_eV": 4.73}, "structure": {"cell": {"a": 7.8, "b": 13.383, "c": 8.009, "beta": 108.98}, "sites": [["Cs", "2a", 0, 0, 0], ["Cs", "4g", 0, 0.3264, 0], ["K", "4h", 0, 0.1646, 0.5], ["Ag", "2d", 0, 0.5, 0.5], ["Cl", "4i", 0.2575, 0, 0.7176], ["Cl", "8j", 0.2783, 0.1546, 0.2961]], "relaxed_in": "r²SCAN+rVV10", "starting_structure": "a calculated one from the Alexandria database"}, "ground_state": {"method": "r²SCAN+rVV10", "program": "dft", "energy_above_hull_meV_per_atom": 67, "band_gap_eV": 3.71, "magnetic_order": "none"}, "notes_on_the_results": {"notes": ["The gap with spin–orbit coupling is HSE06's, less the 0.04 eV that the coupling takes from the gap in r²SCAN on this structure.", "The remaining notes are on the crystal's structure and ground state.", "The crystal's relaxation moved far from the starting structure."], "on_the_method": {"known_error": "In our tests on ten ionic halides to which it gave 4 to 6 eV, HSE06 was 1.1 to 2.6 eV narrower than the measured band gap."}}, "run_times": {"this_property": ["HSE06 single point with band energies (12 atoms, 18 k-points, bands at 4 k-points): 15 s on 16 vCPUs (Intel Xeon).", "r²SCAN single point, 2 runs (12 atoms): 13 s (3×3×3 k-mesh) and 23 s (96 k-points) on 4 vCPUs (Intel Xeon).", "r²SCAN single point with band energies (12 atoms, 3×3×3 k-mesh, bands at 80 k-points): 13 s on 16 vCPUs (Intel Xeon).", "r²SCAN single point with band energies (12 atoms, 3×3×3 k-mesh, bands at 5 k-points): 11 s on 4 vCPUs (Intel Xeon).", "r²SCAN+SOC single point with band energies (12 atoms, 3×3×3 k-mesh, with a search for the band edges over many further k-points): 14 s on 16 vCPUs (Intel Xeon).", "Together these used 14 vCPU-minutes.", "Of these, the runs added for a study of the band edges with spin–orbit coupling (methods run: r²SCAN, r²SCAN+SOC) used 10 vCPU-minutes.", "A calculation may also rest on runs that weren't added for it."]}}